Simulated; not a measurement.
{"formula": "V6GeSb", "space_group": "Pm-3", "property": "electric field gradients and quadrupole couplings", "method": {"name": "r²SCAN", "program": "dft", "known_error": "In our tests on 74 crystals, 83 quadrupole couplings of various elements lay typically 10% from the measured ones, and within 25% four times in five, though small ones can be far off."}, "notes": ["The gradients are for atoms at rest. Vzz is the tensor's principal value of largest size. A coupling is the size of eQVzz/h, for the isotope's tabulated quadrupole moment Q (Stone, IAEA, INDC(NDS)-0833, 2021).", "Spin–orbit coupling is left out, which can move the gradients at and beside Sb. In our tests it moved some heavy elements' by next to nothing, and Bi's in Bi₂Se₃ by over half."], "values": {"sites": {"V": {"Vzz_1e21_V_per_m2": 1.22, "asymmetry": 0.23, "Vzz_axis": "along ⟨100⟩", "isotope": "51V", "quadrupole_coupling_size_MHz": 1.54, "highest_NQR_line_MHz": 0.328}, "Ge": {"Vzz_1e21_V_per_m2": 0.0}, "Sb": {"Vzz_1e21_V_per_m2": 0.0}}}, "structure": {"cell": {"a": 4.826}, "sites": [["V", "6f", 0.2405, 0, 0.5], ["Ge", "1a", 0, 0, 0], ["Sb", "1b", 0.5, 0.5, 0.5]], "relaxed_in": "r²SCAN", "starting_structure": "a calculated one, made by putting other elements into a structure from the Materials Project or the Crystallography Open Database and relaxing it with the learned potential PET-OMat"}, "ground_state": {"method": "r²SCAN", "program": "dft", "energy_above_hull_meV_per_atom": 16, "magnetic_order": "none"}, "notes_on_the_results": {"notes": ["By Löwdin's projections, V's d orbitals hold 4.08 electrons, and dxy + dx²−y² − (dxz + dyz)/2 − dz² is +0.06, with z along the axis of Vzz. These counts move charge from anions to cations, so they compare only between sites with like neighbours, and to about 0.03 electron. A positive imbalance makes Vzz more positive, but uneven p orbitals, which aren't counted, often outweigh it."]}, "run_times": {"this_property": ["r²SCAN single point with electric field gradients (8 atoms, 3,456 k-points): 9 s on 16 vCPUs (AMD EPYC).", "r²SCAN single point with electric field gradients (8 atoms, 13×13×13 k-mesh): 15 s on 4 vCPUs (AMD EPYC).", "r²SCAN single point (8 atoms, 864 k-points): 11 s on 4 vCPUs (AMD EPYC).", "Together these used 4.1 vCPU-minutes."]}}